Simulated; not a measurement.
{"material": "amorphous Ca₀.₈Ti₀.₂O₁.₂ on 4H-SiC", "family": "amorphous insulators on GaN and silicon carbide", "design": {"channel": "4H-SiC", "host": "Ca", "guest": "Ti", "share": 0.2, "nitrogen": 0}, "what": "band alignment of amorphous Ca₀.₈Ti₀.₂O₁.₂ on 4H-SiC(0001)", "method": "The line-up is the mean of 10 stacks in r²SCAN, and the insulator's edges are the median of 6 vibrating cells in dielectric-dependent PBE0. All were quenched with the learned potential PET-MAD. The channel's edges are HSE06's, with spin–orbit coupling. The code is our DFT code, but for the channel's lattice and spin–orbit shift and the permittivity, which are VASP's. The interfaces are abrupt, with no interlayer. A stack has a gap if r²SCAN gives it over 0.3 eV at its one k-point. The others are averaged in, and the barriers are unsound if they are the majority. The optical permittivity is from r²SCAN in VASP.", "check_against_measurements": {"summary": "Barriers for holes were compared with 18 photoemission values from three groups, mostly of simple oxides on GaN. A change of insulator within one group's values was 0.63 eV off, against 1.03 eV for predicting no change, but among the metal oxides alone it was hardly better than predicting no change. Barriers for electrons failed the same check (1.6 eV off, no better than no change), and oxynitrides, the interface's own dipole and the other properties are unchecked.", "properties": {"barrier for holes": {"bar": "missed, with an error in a change of 0.63 eV, where 0.5 was allowed and predicting no change gives 1.03", "least_change_taken_as_resolved": "0.65 eV"}}, "failed": {"barrier for electrons": "an error in a change of 1.63 eV, against a bar of 0.50 and 1.60 for predicting no change"}}, "known_limit": "Against 12 measured cases on GaN and SiC, ten of this method's conduction edges were within about 0.8 eV, as often high as low. MgO's was about 3 eV too low, and that of an oxide of Al and Ti 1.5 eV too high. So a change in the barrier for electrons between insulators was no better than predicting none.", "caveats": ["By our own rule, a cell is partly crystallised if its cations' strongest Bragg peak is over half a perfect crystal's. Glassy ones have 0.15 to 0.4 of it, and some lie between.", "The hybrid's gaps of these glasses can miss those of real films by about 2 eV either way. Silica's is 9.9 eV against a measured 8.9 (Afanas'ev and Stesmans, 2000), and MgO's barriers on GaN are 2.3 eV for holes and 0.1 for electrons, against a measured 1.2 and 2.8 (Supardan and colleagues, 2019)."], "percent_of_stacks_with_a_gap": 90.0, "channel_gap_ev": 3.137, "values": {"electron_barrier_ev": -0.492, "hole_barrier_ev": 2.749, "insulator_gap_ev": 5.394, "density_g_cm3": 2.929, "optical_permittivity": 3.283}, "standard_errors_of_sampling": {"electron_barrier_ev": 0.132, "hole_barrier_ev": 0.135, "insulator_gap_ev": 0.109, "density_g_cm3": 0.011, "optical_permittivity": 0.012}, "partly_crystallised_but_counted_with_the_rest": {"stacks": "0 of 10", "cells_of_the_glass": "0 of 6"}, "definitions": "The barrier for holes is the channel's valence edge less the insulator's, and that for electrons is the insulator's conduction edge less the channel's. By our own rule, the glass's valence edge passes over one filled level for every 20 anions, which in oxides usually puts it 0.2 to 0.7 eV under the highest, and with nitrogen can put it further. Its conduction edge passes over up to as many empty levels that are spread over fewer than ten atoms.", "run_times": ["r²SCAN and HSE06 on the channel's crystal in our DFT code (8 atoms): 8 s on 16 vCPUs (Intel Xeon).", "melt, quench and vibrations of the glass with PET-MAD, 6 runs (110 atoms): 1,774 to 5,575 s each on 4 vCPUs (AMD EPYC).", "r²SCAN relaxation of the glass in our DFT code, 6 runs (110 atoms): 183 to 879 s each on 16 vCPUs (Intel Xeon).", "levels of the glass in our DFT code, once with HSE06 and twice with dielectric-dependent PBE0, 6 runs (110 atoms): 366 to 695 s each on 16 vCPUs (AMD EPYC, Intel Xeon).", "melt and quench of the insulator on the channel with PET-MAD, 10 runs (279 atoms): 782 to 3,190 s each on 16 vCPUs (AMD EPYC, Intel Xeon).", "r²SCAN relaxation of the stack in our DFT code, 10 runs (375 atoms): 190 to 573 s each on 16 vCPUs (AMD EPYC, Intel Xeon)."]}